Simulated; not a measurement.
{"formula": "Sr3Ti2O6", "space_group": "Immm", "property": "altermagnetism and spin splitting", "method": {"name": "r²SCAN+U (U = 1.4 eV on Ti)", "program": "dft", "known_error": "Its classing of a given order agreed with a second analysis for all 137 antiferromagnets in our tests, so it is as sure as the calculated order and structure."}, "notes": ["These values belong to the calculated collinear order, which may well not be the real one, and another order would have others.", "In the calculated order, spins are opposed in all of the Ti–Ti pairs at 3.87 Å and in none at 3.93 Å. The real crystal's pattern can be another.", "The remaining notes are on the crystal's structure and ground state.", "r²SCAN+U can choose the wrong magnetic order, or give one to a crystal that really has none.", "A U can give moments to a compound with one d electron that really has none, as it does the metal SrVO₃, and VO₂, whose ions really pair.", "With a U, an order of the d orbitals can distort a crystal far more than it really does."], "caution": "The crystal's structure or ground state is in some doubt; see the notes after the results.", "structure": {"cell": {"a": 3.866, "b": 3.98, "c": 20.189}, "sites": [["Sr", "2a", 0, 0, 0], ["Sr", "4i", 0, 0, 0.1837], ["Ti", "4i", 0, 0, 0.4026], ["O", "4i", 0, 0, 0.3052], ["O", "4j", 0.5, 0, 0.0927], ["O", "4j", 0.5, 0, 0.4158]], "relaxed_in": "r²SCAN+U (U = 1.4 eV on Ti)", "starting_structure": "a calculated one from the Alexandria database"}, "values": {"is_altermagnet": false, "largest_spin_moment_within_a_sphere_μB": 0.43}, "ground_state": {"method": "r²SCAN+U", "program": "dft", "energy_above_hull_meV_per_atom": 64, "magnetic_order": "antiferromagnetic"}, "notes_on_the_results": {"notes": ["It isn't an altermagnet, since a translation takes one spin's atoms to the other's, which makes the two spins' bands the same at every k-point. None of the orders that were searched is one.", "The remaining notes are on the crystal's structure and ground state.", "The crystal's relaxation began in space group I4/mmm with 11 atoms in the primitive cell, and didn't keep that symmetry.", "The lowest calculated mixture of competing phases rests on the fitted energy of Ti, with which that metal's compounds are usually off by 0.1 eV for each of its atoms, and seldom by over 0.3. Alloys and other metal-rich compounds of Ti are left out in r²SCAN+U, and one of them might lower the mixture.", "Against the structure on which the magnetic orders were first compared, the lowest one's relaxation strains the crystal by up to 1.7% and shifts atoms by up to 0.10 Å.", "The crystal comes out as a metal with its U, which suits insulators: a U favours moments, and an order of charges or orbitals that would open a gap can be missed."]}}